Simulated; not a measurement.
{"formula": "Ni6Pt5", "space_group": "P1", "property": "plasma frequency and Fermi velocity", "method": {"name": "r²SCAN", "program": "The DFT code and BoltzTraP2 26.3.1", "known_error": "In our tests on 28 metals, its plasma frequencies missed the measured ones by 13% in the median and were mostly too high, most of all in the magnets Fe and FeSn, at 1.7 and 2.6 times the measured."}, "notes": ["BoltzTraP2 interpolated the bands from 6062 irreducible k-points. The sums over the Fermi surface are at 300 K, without spin–orbit coupling. The plasma frequency is Drude's, unscreened. All electrons are taken to have one mean free path λ, which isn't calculated. Correlations that make electrons heavier are left out.", "These are the figures of the magnetic order that is given, and can change much with that order.", "The remaining notes are on the crystal's structure and ground state.", "r²SCAN can give a metal moments that are too large, or that the real one lacks, and can choose the wrong order."], "structure": {"cell": {"a": 4.531, "b": 5.943, "c": 5.954, "alpha": 107.84, "beta": 104.86, "gamma": 98.08}, "sites": [["Ni", "1a", 0, 0, 0], ["Ni", "1a", 0.0891, 0.8124, 0.3644], ["Ni", "1a", 0.1842, 0.6329, 0.7233], ["Ni", "1a", 0.2741, 0.4515, 0.0983], ["Ni", "1a", 0.3632, 0.2691, 0.4517], ["Ni", "1a", 0.6273, 0.7189, 0.5412], ["Pt", "1a", 0.4492, 0.0703, 0.8085], ["Pt", "1a", 0.5277, 0.8988, 0.1806], ["Pt", "1a", 0.7371, 0.552, 0.9091], ["Pt", "1a", 0.8248, 0.3742, 0.2829], ["Pt", "1a", 0.9204, 0.1826, 0.638]], "relaxed_in": "r²SCAN", "starting_structure": "a calculated one from the Alexandria database"}, "values": {"plasma_frequency_eV": 4.19, "rms_fermi_velocity_1e5_m_per_s": 3.52, "resistivity_times_mean_free_path_1e-16_ohm_m2": 13.1, "lowest_plasma_frequency_eV": 3.83, "highest_plasma_frequency_eV": 4.49, "resistivity_times_mean_free_path_along_best_axis_1e-16_ohm_m2": 12.3, "resistivity_times_mean_free_path_along_worst_axis_1e-16_ohm_m2": 14.6, "spin_polarisation_of_current_percent": 58}, "ground_state": {"method": "r²SCAN", "program": "dft", "energy_above_hull_meV_per_atom": 31, "magnetic_order": "ferromagnetic"}, "notes_on_the_results": {"notes": ["The plasma frequency is 4.49 eV at 13° from [101], 4.21 at 15° from [11−1] and 3.83 at 12° from [1−1−1], with a root mean square of 4.19.", "The resistivity times λ is 12.3 × 10⁻¹⁶ Ω m² at 21° from [01−1], 12.5 at 19° from the normal to the bc plane and 14.6 at 14° from [011], with a harmonic mean of 13.1.", "The mean plasma frequency is 3.72 eV for the majority spin and 1.93 eV for the minority spin, which add in squares. In these sums the two spins have 0.15 and 0.55 states per eV and atom, with root-mean-square velocities of 6.70 and 1.83 × 10⁵ m/s. With one relaxation time, the current's spin polarisation is 58%, in favour of the majority spin."]}, "run_times": {"this_property": ["r²SCAN single point with band energies, 29 runs (11 atoms, 693 k-points, spin-polarised): from 1.9 min (bands at 268 k-points) to 5.3 min (bands at 379 k-points) on 16 vCPUs (AMD EPYC), summing to 86 min.", "BoltzTraP2, band interpolation and Boltzmann transport, 3 runs (11 atoms, 19 bands): from 28 s (282 irreducible k-points) to 48 s (2,082 irreducible k-points) on 4 vCPUs (AMD EPYC), summing to 1.8 min.", "BoltzTraP2, band interpolation and Boltzmann transport (11 atoms, 19 bands, 6,062 irreducible k-points): 2.9 min on 32 vCPUs (AMD EPYC).", "Together these used 25 vCPU-hours."]}}